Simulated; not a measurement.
{"material": "amorphous Mg₀.₈Si₀.₂O₁.₂ on monolayer MoSe₂", "family": "amorphous insulators on monolayer channels", "design": {"channel": "MoSe2", "host": "Mg", "guest": "Si", "share": 0.2, "nitrogen": 0}, "what": "one periodic stack of amorphous Mg₀.₈Si₀.₂O₁.₂ and monolayer MoSe₂, with two interfaces", "formula": "Mg56Mo12H8O88Se24Si14", "method": "A stack is periodic, with one perfect trigonal prismatic sheet of 12 formula units between the two faces of a film of the insulator. The film was melted and quenched alone by the learned potential PET-MAD, with every mass set to 25 u, and four hydrogens on each face, which extra anions balance (two H₂O in an oxide). Restraints kept it within 21 Å, the anions apart, and each hydrogen on an anion near its face. That potential, with D3's dispersion, laid the sheet on the film and set the stack's height. Then r²SCAN+rVV10 relaxed its atoms for up to about eight steps at Γ, and r²SCAN at one other k-point lined up the sheet and the film's middle by the potentials at their atoms. The insulator's edges are medians over 6 cells of the glass alone, which PET-MAD quenched and r²SCAN relaxed. They are from PBE0 with 1/ε∞ of exact exchange, in one snapshot of PET-MAD's zero-point and 300 K vibrations. The sheet is cut from the 2H crystal, as r²SCAN+rVV10 relaxes that. Its edges are the free sheet's in HSE06, each moved as spin–orbit coupling moves r²SCAN's. The code is our DFT code, but for the crystal, the spin–orbit shifts and the glass's ε∞, which are VASP's.", "check_against_measurements": {"summary": "This method failed its check, against 20 barriers for holes by photoemission on MoS₂ and WS₂ of one or more layers. A change of insulator was 1.31 eV off (root mean square), where 0.5 was allowed and predicting no change gives 1.28. The values were 1.0 eV off, and the worst, one each of TiO₂ and ZnO, 2.5 eV. Three changes of channel on silica were 0.95 eV off, against 0.57. Six conduction edges by internal photoemission were from 0.4 eV too low to 1.4 eV too high. These figures are from before hydrogen was tethered to the anions in the melt. The channel's gap, which the barrier for electrons subtracts, is unchecked, as are the density, the permittivity and the bonds.", "properties": {}}, "caveats": ["The barriers rest on the dipoles of the film's faces, which the potential and the assumed amount of hydrogen set, and the standard errors leave that out. The potential feels no long-range field, and nothing keeps a film unpolarised. So a stack's barriers are for the film's middle, between faces whose own can differ by 2 eV. An insulator that is grown on a sheet may meet it quite differently, and its screening of the sheet's gap isn't included.", "A stack has a gap if r²SCAN gives it over 0.3 eV at its one k-point. The others are averaged in, and the mean is unsound if they are the majority.", "By our own rule, a cell is partly crystallised if its cations' strongest Bragg peak is over half a perfect crystal's. Glassy ones have 0.15 to 0.4 of it, and some lie between.", "The hybrid's gaps of these glasses can miss those of real films by about 2 eV either way. Silica's is 9.9 eV against a measured 8.9 (Afanas'ev and Stesmans, 2000).", "The quick quench leaves defects in some films, such as molecules of water, or silicon with under four anions."], "this_stack": {"electron_barrier_ev": 2.657, "hole_barrier_ev": 2.157, "r2scan_gap_at_one_k_point_ev": 1.058}, "mean_of_all_stacks": {"electron_barrier_ev": 2.784, "hole_barrier_ev": 2.032, "percent_with_a_gap": 100.0}, "partly_crystallised": false, "strongest_bragg_peak_of_the_cations": 0.189, "closest_pair_across_without_hydrogen": {"atoms": "Se–O", "angstrom": 3.07}, "hydrogens_on_no_anion": 0, "oxygens_with_two_or_more_hydrogens": 0, "silicons_with_under_four_anions": 0, "quench_ps": 15.0, "structure_from_learned_potential": {"lattice_angstrom": [[11.46, 0.0, 0.0], [-5.73, 9.924, 0.0], [0.0, 0.0, 25.973]], "sites_fractional": [["Mo", 0.1908, 0.6743, 0.0614], ["Se", 0.8559, 0.3417, 0.9977], ["Se", 0.8544, 0.3424, 0.1257], ["Mo", 0.3538, 0.0074, 0.0612], ["Se", 0.0228, 0.6756, 0.9983], ["Se", 0.0244, 0.6764, 0.1231], ["Mo", 0.1887, 0.1759, 0.0625], ["Se", 0.8547, 0.8431, 0.9987], ["Se", 0.8555, 0.8409, 0.1266], ["Mo", 0.3554, 0.5084, 0.0622], ["Se", 0.0215, 0.1747, 0.999], ["Se", 0.0225, 0.176, 0.1265], ["Mo", 0.5227, 0.8413, 0.0627], ["Se", 0.1885, 0.5067, 0.9981], ["Se", 0.189, 0.5088, 0.1259], ["Mo", 0.5214, 0.3432, 0.0613], ["Se", 0.1877, 0.0103, 0.9981], ["Se", 0.1888, 0.0086, 0.1257], ["Mo", 0.6888, 0.6758, 0.0623], ["Se", 0.354, 0.3419, 0.9981], ["Se", 0.3561, 0.3422, 0.1259], ["Mo", 0.8561, 0.0084, 0.0632], ["Se", 0.5222, 0.6752, 0.9985], ["Se", 0.5219, 0.6748, 0.1262], ["Mo", 0.6898, 0.1756, 0.0615], ["Se", 0.3573, 0.8413, 0.9986], ["Se", 0.3549, 0.8421, 0.1256], ["Mo", 0.8544, 0.5077, 0.0613], ["Se", 0.5215, 0.1757, 0.998], ["Se", 0.5215, 0.175, 0.1233], ["Mo", 0.0219, 0.8436, 0.0616], ["Se", 0.6888, 0.5097, 0.9977], ["Se", 0.6881, 0.508, 0.1251], ["Mo", 0.0221, 0.342, 0.0624], ["Se", 0.6911, 0.008, 0.9995], ["Se", 0.6883, 0.0094, 0.1263], ["O", 0.4035, 0.4166, 0.8048], ["O", 0.0643, 0.0115, 0.8207], ["Mg", 0.7192, 0.1366, 0.8557], ["O", 0.4857, 0.1803, 0.2448], ["Mg", 0.6141, 0.4924, 0.4], ["Mg", 0.3696, 0.9451, 0.3959], ["O", 0.1763, 0.893, 0.2702], ["Si", 0.1426, 0.7432, 0.4415], ["Mg", 0.8403, 0.4364, 0.2698], ["Mg", 0.7503, 0.7741, 0.699], ["O", 0.1222, 0.8337, 0.3965], ["Mg", 0.7426, 0.8779, 0.455], ["Mg", 0.2697, 0.7198, 0.6359], ["O", 0.0282, 0.8865, 0.6871], ["O", 0.0665, 0.0884, 0.5204], ["O", 0.1629, 0.8108, 0.6229], ["O", 0.9509, 0.2225, 0.7577], ["Mg", 0.8301, 0.217, 0.516], ["O", 0.3921, 0.084, 0.3381], ["O", 0.5408, 0.7538, 0.4872], ["O", 0.5519, 0.3793, 0.7336], ["Si", 0.6495, 0.1073, 0.4476], ["Mg", 0.8778, 0.961, 0.8132], ["Mg", 0.3833, 0.6968, 0.4358], ["Si", 0.7972, 0.4369, 0.596], ["O", 0.8736, 0.1077, 0.8488], ["Si", 0.1272, 0.2466, 0.5076], ["Mg", 0.0973, 0.4442, 0.447], ["O", 0.7631, 0.8726, 0.6176], ["O", 0.407, 0.3629, 0.647], ["O", 0.4276, 0.0863, 0.6365], ["O", 0.241, 0.8916, 0.8958], ["O", 0.4691, 0.318, 0.3739], ["Mg", 0.1189, 0.058, 0.4407], ["O", 0.0398, 0.7194, 0.4892], ["O", 0.997, 0.3528, 0.3798], ["O", 0.5554, 0.676, 0.7254], ["O", 0.3388, 0.5904, 0.6358], ["Si", 0.9712, 0.5042, 0.6882], ["O", 0.9505, 0.5702, 0.3241], ["O", 0.7482, 0.7317, 0.5065], ["Mg", 0.0892, 0.3188, 0.7061], ["O", 0.6699, 0.444, 0.269], ["Mg", 0.9992, 0.738, 0.7345], ["Mg", 0.9363, 0.6893, 0.3744], ["O", 0.1297, 0.8237, 0.787], ["O", 0.9885, 0.3918, 0.2638], ["Mg", 0.1093, 0.9396, 0.3285], ["O", 0.3904, 0.9809, 0.7867], ["O", 0.4912, 0.707, 0.3012], ["Si", 0.3878, 0.7667, 0.3091], ["O", 0.3842, 0.8193, 0.696], ["Mg", 0.0912, 0.8751, 0.8553], ["O", 0.0389, 0.1703, 0.6506], ["O", 0.6872, 0.618, 0.648], ["O", 0.7397, 0.2759, 0.3227], ["Mg", 0.8, 0.6642, 0.8261], ["O", 0.5488, 0.0647, 0.4963], ["O", 0.2585, 0.4453, 0.7295], ["Si", 0.0859, 0.8915, 0.6304], ["O", 0.8002, 0.5439, 0.4173], ["Mg", 0.3575, 0.4384, 0.4413], ["O", 0.3572, 0.6847, 0.7903], ["O", 0.3681, 0.7811, 0.3701], ["Si", 0.5802, 0.6403, 0.5055], ["Mg", 0.2828, 0.4911, 0.8031], ["Mg", 0.3604, 0.3495, 0.7256], ["Mg", 0.7252, 0.5071, 0.6947], ["O", 0.8499, 0.4534, 0.7297], ["O", 0.8789, 0.3266, 0.8356], ["O", 0.9076, 0.5457, 0.6377], ["O", 0.8291, 0.0884, 0.5683], ["Mg", 0.8371, 0.616, 0.4883], ["Si", 0.5513, 0.6726, 0.3527], ["O", 0.2746, 0.5294, 0.4768], ["O", 0.8452, 0.3368, 0.5733], ["Mg", 0.1628, 0.785, 0.5484], ["Si", 0.3432, 0.1643, 0.3767], ["Si", 0.7105, 0.9777, 0.6072], ["O", 0.5805, 0.1339, 0.7158], ["O", 0.2162, 0.2608, 0.4561], ["Si", 0.3396, 0.0849, 0.5894], ["Mg", 0.7717, 0.3869, 0.7978], ["Mg", 0.0883, 0.7053, 0.2669], ["O", 0.5559, 0.922, 0.5928], ["Mg", 0.9074, 0.2551, 0.3163], ["Mg", 0.7771, 0.7136, 0.5863], ["O", 0.6595, 0.3617, 0.63], ["O", 0.3394, 0.1543, 0.839], ["Mg", 0.2332, 0.025, 0.7782], ["O", 0.2792, 0.7118, 0.559], ["O", 0.999, 0.3901, 0.667], ["O", 0.9076, 0.6243, 0.2333], ["O", 0.1971, 0.3411, 0.5576], ["O", 0.6374, 0.6009, 0.3373], ["Mg", 0.2724, 0.7864, 0.761], ["Mg", 0.5371, 0.4061, 0.5867], ["O", 0.9721, 0.8477, 0.5864], ["O", 0.1251, 0.3289, 0.8339], ["Mg", 0.2247, 0.2564, 0.6187], ["Mg", 0.3635, 0.6359, 0.7117], ["Mg", 0.7808, 0.0754, 0.7299], ["Mg", 0.957, 0.0152, 0.5822], ["Mg", 0.52, 0.2473, 0.6794], ["Mg", 0.4198, 0.1261, 0.4963], ["O", 0.7335, 0.0728, 0.658], ["O", 0.4734, 0.9199, 0.2859], ["O", 0.0975, 0.5978, 0.4155], ["O", 0.6975, 0.7751, 0.8287], ["Mg", 0.5841, 0.5465, 0.7722], ["Mg", 0.8327, 0.3942, 0.3902], ["Mg", 0.3639, 0.002, 0.2679], ["O", 0.9117, 0.8099, 0.326], ["O", 0.1879, 0.1176, 0.363], ["O", 0.8041, 0.6691, 0.7489], ["Mg", 0.3023, 0.5519, 0.5584], ["O", 0.4109, 0.2261, 0.5563], ["O", 0.7527, 0.2703, 0.4501], ["O", 0.9189, 0.7444, 0.8821], ["O", 0.6796, 0.4783, 0.8268], ["Mg", 0.1025, 0.5394, 0.3419], ["O", 0.6068, 0.2023, 0.8144], ["Mg", 0.9198, 0.1541, 0.4145], ["Mg", 0.64, 0.0483, 0.3289], ["O", 0.9297, 0.9842, 0.4208], ["Mg", 0.4019, 0.0373, 0.8645], ["O", 0.234, 0.6649, 0.2881], ["O", 0.1938, 0.0577, 0.6147], ["Mg", 0.2099, 0.2135, 0.8212], ["O", 0.7648, 0.5228, 0.5538], ["O", 0.2997, 0.8198, 0.46], ["O", 0.8408, 0.9465, 0.7381], ["Si", 0.547, 0.0768, 0.7728], ["Mg", 0.7844, 0.6442, 0.2874], ["O", 0.5551, 0.0278, 0.8933], ["O", 0.1007, 0.6401, 0.7083], ["O", 0.8239, 0.075, 0.3379], ["O", 0.6564, 0.808, 0.3845], ["Mg", 0.561, 0.2718, 0.31], ["Mg", 0.5028, 0.3171, 0.8174], ["O", 0.4235, 0.5738, 0.3881], ["Mg", 0.904, 0.2351, 0.6237], ["O", 0.3277, 0.0917, 0.433], ["O", 0.5194, 0.5719, 0.5616], ["O", 0.6338, 0.9994, 0.7835], ["Si", 0.9659, 0.2547, 0.8203], ["O", 0.7551, 0.0552, 0.4602], ["O", 0.2157, 0.1654, 0.7398], ["O", 0.3116, 0.9753, 0.5446], ["Mg", 0.4978, 0.575, 0.6444], ["Mg", 0.5537, 0.7962, 0.7823], ["O", 0.0068, 0.2739, 0.4844], ["Mg", 0.4369, 0.8777, 0.5315], ["Mg", 0.8379, 0.9168, 0.3545], ["O", 0.5673, 0.0491, 0.3957], ["Mg", 0.0302, 0.05, 0.7133], ["Mg", 0.5125, 0.9865, 0.6619], ["O", 0.544, 0.515, 0.4664], ["H", 0.9005, 0.6399, 0.1973], ["H", 0.0465, 0.4027, 0.2353], ["H", 0.6208, 0.43, 0.2374], ["H", 0.5219, 0.2048, 0.2108], ["H", 0.6719, 0.7672, 0.8645], ["H", 0.2395, 0.809, 0.9031], ["H", 0.9095, 0.6901, 0.9116], ["H", 0.5401, 0.9651, 0.9203]]}, "structure_after_r2scan": {"lattice_angstrom": [[11.46, 0.0, 0.0], [-5.73, 9.924, 0.0], [0.0, 0.0, 25.973]], "sites_fractional": [["Mo", 0.2378, 0.735, 0.0594], ["Se", 0.9051, 0.4038, 0.9938], ["Se", 0.9039, 0.4031, 0.1221], ["Mo", 0.4036, 0.0696, 0.0584], ["Se", 0.0719, 0.7357, 0.9954], ["Se", 0.0717, 0.737, 0.1224], ["Mo", 0.2379, 0.2364, 0.0583], ["Se", 0.9057, 0.9045, 0.9939], ["Se", 0.9049, 0.9029, 0.1224], ["Mo", 0.4046, 0.5697, 0.0583], ["Se", 0.0711, 0.2363, 0.9941], ["Se", 0.0718, 0.2369, 0.1225], ["Mo", 0.5721, 0.9039, 0.0593], ["Se", 0.2377, 0.5698, 0.9944], ["Se", 0.238, 0.5682, 0.1229], ["Mo", 0.5699, 0.4032, 0.0576], ["Se", 0.2378, 0.07, 0.9939], ["Se", 0.2378, 0.0702, 0.1226], ["Mo", 0.7385, 0.7378, 0.0578], ["Se", 0.4034, 0.403, 0.9937], ["Se", 0.4044, 0.403, 0.1222], ["Mo", 0.9054, 0.0701, 0.0587], ["Se", 0.5712, 0.7378, 0.9943], ["Se", 0.5719, 0.7364, 0.1224], ["Mo", 0.7386, 0.2368, 0.0578], ["Se", 0.4032, 0.901, 0.9965], ["Se", 0.4046, 0.9037, 0.1233], ["Mo", 0.9039, 0.5694, 0.0584], ["Se", 0.5705, 0.236, 0.9938], ["Se", 0.5722, 0.2377, 0.1209], ["Mo", 0.0718, 0.9039, 0.0583], ["Se", 0.7372, 0.5699, 0.9939], ["Se", 0.7353, 0.5698, 0.1212], ["Mo", 0.0711, 0.4031, 0.0583], ["Se", 0.7396, 0.0697, 0.9949], ["Se", 0.7392, 0.0715, 0.1228], ["O", 0.3921, 0.4044, 0.8091], ["O", 0.0605, 0.0044, 0.832], ["Mg", 0.7147, 0.1363, 0.8554], ["O", 0.4837, 0.1573, 0.2433], ["Mg", 0.6016, 0.4732, 0.3999], ["Mg", 0.3495, 0.919, 0.3928], ["O", 0.1668, 0.8755, 0.2675], ["Si", 0.1314, 0.7306, 0.4439], ["Mg", 0.8304, 0.4193, 0.2701], ["Mg", 0.7467, 0.7657, 0.7079], ["O", 0.1165, 0.816, 0.3948], ["Mg", 0.7226, 0.8577, 0.4511], ["Mg", 0.2527, 0.7072, 0.6398], ["O", 0.0006, 0.8729, 0.6874], ["O", 0.0536, 0.0676, 0.516], ["O", 0.1519, 0.8065, 0.6292], ["O", 0.9426, 0.2242, 0.7622], ["Mg", 0.8142, 0.2024, 0.5165], ["O", 0.3791, 0.064, 0.3366], ["O", 0.531, 0.7325, 0.4861], ["O", 0.5397, 0.3695, 0.7353], ["Si", 0.6308, 0.0852, 0.4475], ["Mg", 0.8797, 0.9646, 0.8183], ["Mg", 0.373, 0.6805, 0.4369], ["Si", 0.7866, 0.4241, 0.5966], ["O", 0.8705, 0.1097, 0.8533], ["Si", 0.1111, 0.2273, 0.5069], ["Mg", 0.086, 0.4257, 0.4471], ["O", 0.7404, 0.8489, 0.6053], ["O", 0.3931, 0.3476, 0.6471], ["O", 0.4144, 0.0755, 0.6363], ["O", 0.2402, 0.8754, 0.8976], ["O", 0.4599, 0.2989, 0.3719], ["Mg", 0.1061, 0.0447, 0.438], ["O", 0.0294, 0.7187, 0.4896], ["O", 0.9931, 0.3449, 0.3782], ["O", 0.5544, 0.6751, 0.7351], ["O", 0.3348, 0.5849, 0.636], ["Si", 0.9578, 0.4942, 0.6893], ["O", 0.949, 0.5584, 0.3225], ["O", 0.7459, 0.724, 0.5042], ["Mg", 0.0823, 0.3228, 0.7107], ["O", 0.659, 0.4261, 0.268], ["Mg", 0.9918, 0.7325, 0.7371], ["Mg", 0.9282, 0.6742, 0.3736], ["O", 0.1244, 0.8193, 0.7892], ["O", 0.9449, 0.3439, 0.2524], ["Mg", 0.0998, 0.9236, 0.3256], ["O", 0.3866, 0.9767, 0.7892], ["O", 0.4712, 0.6776, 0.3], ["Si", 0.3696, 0.7391, 0.3064], ["O", 0.3753, 0.8103, 0.6978], ["Mg", 0.0846, 0.86, 0.8596], ["O", 0.0379, 0.1768, 0.6598], ["O", 0.6788, 0.6147, 0.6555], ["O", 0.7298, 0.2624, 0.3243], ["Mg", 0.7884, 0.6601, 0.8314], ["O", 0.5311, 0.0497, 0.4962], ["O", 0.2569, 0.4448, 0.7322], ["Si", 0.0672, 0.8812, 0.6321], ["O", 0.7902, 0.5294, 0.416], ["Mg", 0.3494, 0.4263, 0.4452], ["O", 0.3527, 0.6833, 0.7957], ["O", 0.3272, 0.7368, 0.3669], ["Si", 0.5778, 0.6267, 0.5061], ["Mg", 0.2795, 0.4883, 0.806], ["Mg", 0.3471, 0.3371, 0.728], ["Mg", 0.7133, 0.4964, 0.6974], ["O", 0.8362, 0.441, 0.7309], ["O", 0.8745, 0.3294, 0.8402], ["O", 0.8949, 0.5351, 0.6385], ["O", 0.8211, 0.0769, 0.5677], ["Mg", 0.8284, 0.6045, 0.4873], ["Si", 0.5383, 0.6523, 0.3516], ["O", 0.2618, 0.5157, 0.4785], ["O", 0.8344, 0.3231, 0.5743], ["Mg", 0.1296, 0.7672, 0.5546], ["Si", 0.3317, 0.1463, 0.3751], ["Si", 0.6974, 0.9632, 0.6049], ["O", 0.5716, 0.1248, 0.7156], ["O", 0.2039, 0.2487, 0.4558], ["Si", 0.3201, 0.068, 0.5904], ["Mg", 0.7661, 0.3873, 0.8006], ["Mg", 0.0779, 0.6874, 0.2635], ["O", 0.5432, 0.9171, 0.5915], ["Mg", 0.9007, 0.2442, 0.3157], ["Mg", 0.7583, 0.6839, 0.5898], ["O", 0.6461, 0.3519, 0.6293], ["O", 0.3348, 0.1468, 0.8456], ["Mg", 0.2274, 0.0195, 0.7845], ["O", 0.2498, 0.6947, 0.5618], ["O", 0.9872, 0.3817, 0.6676], ["O", 0.8977, 0.6051, 0.2311], ["O", 0.1765, 0.3205, 0.5578], ["O", 0.6275, 0.5833, 0.3368], ["Mg", 0.2675, 0.7815, 0.7633], ["Mg", 0.5159, 0.3802, 0.585], ["O", 0.9596, 0.8234, 0.5848], ["O", 0.1202, 0.3287, 0.838], ["Mg", 0.2056, 0.2413, 0.6207], ["Mg", 0.3683, 0.6351, 0.7138], ["Mg", 0.7782, 0.0709, 0.7313], ["Mg", 0.9062, 0.9544, 0.5596], ["Mg", 0.5066, 0.237, 0.6798], ["Mg", 0.3973, 0.1044, 0.496], ["O", 0.7251, 0.0495, 0.6587], ["O", 0.4598, 0.8963, 0.2883], ["O", 0.0746, 0.5789, 0.4214], ["O", 0.7016, 0.7828, 0.8374], ["Mg", 0.5725, 0.5341, 0.7756], ["Mg", 0.8259, 0.3802, 0.3904], ["Mg", 0.355, 0.9818, 0.2671], ["O", 0.9019, 0.7937, 0.3242], ["O", 0.1771, 0.1013, 0.3603], ["O", 0.7981, 0.6593, 0.755], ["Mg", 0.2736, 0.5365, 0.5597], ["O", 0.389, 0.2063, 0.5551], ["O", 0.7378, 0.2483, 0.4472], ["O", 0.9162, 0.7185, 0.8865], ["O", 0.6683, 0.4723, 0.8314], ["Mg", 0.1107, 0.5496, 0.348], ["O", 0.6021, 0.1999, 0.8145], ["Mg", 0.9018, 0.1363, 0.4142], ["Mg", 0.6296, 0.031, 0.3298], ["O", 0.9149, 0.9671, 0.4192], ["Mg", 0.3982, 0.0283, 0.8666], ["O", 0.2203, 0.6421, 0.281], ["O", 0.1763, 0.0453, 0.6163], ["Mg", 0.2055, 0.2097, 0.8278], ["O", 0.7616, 0.5138, 0.5537], ["O", 0.291, 0.8034, 0.4592], ["O", 0.8398, 0.9445, 0.7436], ["Si", 0.5423, 0.073, 0.7734], ["Mg", 0.7734, 0.6272, 0.2863], ["O", 0.5565, 0.0311, 0.8966], ["O", 0.0874, 0.6294, 0.7102], ["O", 0.8148, 0.0634, 0.3384], ["O", 0.6417, 0.7949, 0.3798], ["Mg", 0.5515, 0.2534, 0.3096], ["Mg", 0.4943, 0.3081, 0.8215], ["O", 0.4166, 0.557, 0.3899], ["Mg", 0.9039, 0.221, 0.6247], ["O", 0.3123, 0.0737, 0.4314], ["O", 0.5296, 0.5606, 0.5634], ["O", 0.6305, 0.9978, 0.7859], ["Si", 0.9611, 0.2568, 0.8244], ["O", 0.7369, 0.0336, 0.4609], ["O", 0.2062, 0.1539, 0.746], ["O", 0.2893, 0.9559, 0.5458], ["Mg", 0.488, 0.5593, 0.6419], ["Mg", 0.5509, 0.7939, 0.7901], ["O", 0.9904, 0.2542, 0.4835], ["Mg", 0.4096, 0.8643, 0.534], ["Mg", 0.8281, 0.9027, 0.3523], ["O", 0.5475, 0.0177, 0.3959], ["Mg", 0.0254, 0.0476, 0.714], ["Mg", 0.5027, 0.9768, 0.6619], ["O", 0.5379, 0.4977, 0.4681], ["H", 0.8826, 0.6132, 0.1952], ["H", 0.0204, 0.3753, 0.2297], ["H", 0.6085, 0.4114, 0.2367], ["H", 0.5274, 0.1857, 0.2106], ["H", 0.6813, 0.7809, 0.8737], ["H", 0.2423, 0.7925, 0.8964], ["H", 0.9118, 0.6426, 0.904], ["H", 0.5416, 0.9557, 0.9173]]}, "definitions": "The barrier for holes is the channel's valence edge less the insulator's, and that for electrons is the insulator's conduction edge less the channel's. By our own rule, the glass's valence edge passes over one filled level for every 20 anions, which in oxides usually puts it 0.2 to 0.7 eV under the highest, and with nitrogen can put it further. Its conduction edge passes over up to as many empty levels that are spread over fewer than ten atoms.", "run_times": ["r²SCAN and HSE06 on the channel in our DFT code, 2 runs (3 to 12 atoms): 10 to 58 s each on 16 vCPUs (AMD EPYC).", "melt, quench and vibrations of the glass with PET-MAD, 6 runs (132 atoms): 2,830 to 3,625 s each on 4 vCPUs (AMD EPYC).", "r²SCAN relaxation of the glass in our DFT code, 6 runs (132 atoms): 139 to 285 s each on 16 vCPUs (AMD EPYC, Intel Xeon).", "levels of the glass in our DFT code, once with HSE06 and twice with dielectric-dependent PBE0, 6 runs (132 atoms): 309 to 537 s each on 16 vCPUs (AMD EPYC, Intel Xeon).", "melt and quench of the film with PET-MAD, 16 runs (166 atoms): 2,121 to 3,254 s each on 4 vCPUs (AMD EPYC).", "relaxation of the sheet on the film with PET-MAD and D3, 16 runs (202 atoms): 334 to 892 s each on 4 vCPUs (AMD EPYC, Intel Xeon).", "r²SCAN+rVV10 relaxation of the stack in our DFT code, 16 runs (202 atoms): 70 to 158 s each on 16 vCPUs (AMD EPYC, Intel Xeon)."]}